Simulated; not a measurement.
{"formula": "Np(SO4)2", "space_group": "C2/m", "property": "refractive index and optical absorption", "method": {"name": "r²SCAN by independent particles, moved to HSE06's gap, without excitons, local fields, phonons or spin–orbit coupling", "program": "dft", "known_error": "We have no test on magnets, and in our tests on 54 other crystals with direct gaps over 1.2 eV, it missed the refractive index measured below the gap by 3% on average."}, "notes": ["Spin–orbit coupling, which is left out, splits a partly filled f shell, and may change the gap and this spectrum markedly.", "The onsets share the error of HSE06's gap. We have no test on such magnets, and in our tests on four magnetic dioxides of actinides HSE06 missed the measured gap by 0.3 eV on average.", "Coordinates of k are in the reciprocal axes of the conventional cell.", "The remaining notes are on the crystal's structure and ground state.", "A partly filled 5f shell has several states in r²SCAN, and a calculation can end in one that is up to 0.1 eV per atom above the lowest, with another gap and another ranking of the magnetic orders.", "The ground state's moments on neptunium are the spins alone, without the orbital moments that spin–orbit coupling brings. The real moments on neptunium, and their order, may be quite different, or they may vanish.", "r²SCAN puts the filled 5f levels of neptunium too high and the empty ones too low, so the real gap may be much wider than r²SCAN's, as it was by 1.5 to 2 eV in our tests of three dioxides.", "r²SCAN can choose the wrong magnetic order, or give one to a crystal that really has none."], "caution": "Some of these results are doubtful; see the notes after them.", "values": {"refractive_index_at_long_wavelengths": 1.84, "electronic_permittivity": 3.38, "refractive_index_at_589_nm": 1.87, "refractive_index_at_589_nm_by_polarisation": {"along b": 1.75, "at 34° from a": 1.86, "at 14° from c": 2.01}, "birefringence_at_long_wavelengths": 0.229, "birefringence_at_589_nm": 0.256, "abbe_number": 32, "onset_of_direct_absorption_at_1_per_μm_eV": 3.75, "onset_above_band_gap_eV": 0.4, "onset_of_direct_absorption_at_10_per_μm_eV": 4.38, "direct_absorption_at_589_nm_per_μm": 0, "efficiency_of_an_ideal_solar_cell_0.5_μm_thick_by_direct_absorption_percent": 0.7}, "structure": {"cell": {"a": 9.561, "b": 5.167, "c": 5.602, "beta": 109.95}, "sites": [["Np", "2a", 0, 0, 0], ["S", "4i", 0.2023, 0, 0.6918], ["O", "4i", 0.1611, 0, 0.4117], ["O", "4i", 0.3643, 0, 0.8066], ["O", "8j", 0.1325, 0.2244, 0.7755]], "relaxed_in": "r²SCAN", "starting_structure": "a calculated one from the Open Quantum Materials Database"}, "ground_state": {"method": "r²SCAN", "program": "dft", "energy_above_hull_meV_per_atom": 0, "magnetic_order": "ferromagnetic", "kind_of_order_is_decided_in_this_method": false}, "notes_on_the_results": {"notes": ["Every transition is moved up by 2.12 eV, which makes the least direct gap 3.35 eV, as in HSE06. That is also its band gap.", "The transition across r²SCAN's least direct gap, at the zone-boundary point k = (0.5, 0.5, 0), is forbidden or nearly so: its Kane energy 2|p|²/m is under 0.01 eV. No transition at that point up to 3.0 eV higher has a mean Kane energy of 1 eV.", "Direct absorption that is under 1 per μm, but can still matter in a thick piece, begins at the least direct gap of 3.35 eV.", "Some polarisation reaches 1 per μm at 3.73 eV, and at 4.11 eV all of them do, a spread of 0.38 eV. The first polarisation lies at 21° from c and the last nearly perpendicular to the bc plane, 74° apart. In between, the strongest absorption falls back to 1.4 per μm, at 4.02 eV.", "Up to 10 eV, the mean ε₂, smoothed by 0.1 eV, has peaks of 1.1 at 4.6 eV, 2.0 at 5.8 eV, 1.2 at 7.9 eV and 1.5 at 8.9 eV.", "The shift exceeds the gap that it corrects, so the strength of the absorption near the edge is uncertain. Where that absorption is strong, the index is uncertain too, even at long wavelengths. In a magnet one shift for all transitions is crude, and those within an ion's own shell, which colour many such crystals, are missing. Local fields, which are strong in a molecule or a molecular ion, would lower the index most along its bonds, and can halve the birefringence. With Np, spin–orbit coupling could lower the edge by anything from almost nothing to about 1.2 eV, and no value from this spectrum is corrected for that. If p, d or f levels of Np form a band edge, spin–orbit coupling mixes them, which can brighten a weak or forbidden transition, though not one that parity forbids, and can shrink the spread between polarisations. r²SCAN misplaces the f levels of Np, so the transitions from or to them are unreliable.", "The remaining notes are on the crystal's structure and ground state.", "The magnetic order is undecided, since the lowest states are too close to rank with confidence."]}, "run_times": {"this_property": ["HSE06 single point with band energies, 2 runs (11 atoms, 60 k-points, bands at 7 k-points, spin-polarised): 95 s to 2.2 min each on 16 vCPUs.", "PBEsol+U single point, 2 runs (11 atoms, 3×3×3 k-mesh, spin-polarised): 7 to 13 s each on 4 vCPUs (Intel Xeon).", "PBEsol+U search for the lowest filling of the orbitals (11 atoms, 3×3×3 k-mesh, spin-polarised, light settings): 39 s on 4 vCPUs (Intel Xeon).", "r²SCAN single point with independent-particle optics, 2 runs (11 atoms, 336 k-points, spin-polarised): 15 s (1 k-point for the optics, 27 empty bands) and 76 s (43 empty bands, k·p interpolation between the k-points) on 16 vCPUs (AMD EPYC).", "Together these used 89 vCPU-minutes."]}}